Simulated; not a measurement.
{"formula": "InCl3", "space_group": "C2/m", "property": "refractive index and optical absorption", "method": {"name": "r²SCAN+rVV10 by independent particles, moved to HSE06's gap, without excitons, local fields, phonons or spin–orbit coupling", "program": "dft", "known_error": "In our tests on 54 crystals with direct gaps over 1.2 eV, it missed the refractive index measured below the gap by 3% on average, while Abbe numbers were about a quarter too high, and absorption near the edge was often only half the measured."}, "notes": ["Local fields would lower the index and the absorption most for light polarised perpendicular to its layers. In our tests on four layered semiconductors, that index less the one within the layers was 0.2 to 0.6 too high, so a large birefringence may be half the real one, and a small one many times too small or of the wrong sign.", "The onsets rest on HSE06's gap, which is too narrow in such halides, and leave out excitons, which lower a real edge and so take back part of that error. In our tests on five, that gap lay from 1.5 eV under the measured edge of absorption to 0.3 above it.", "The remaining notes are on the crystal's structure and ground state.", "The gap of a halide in r²SCAN+rVV10 is typically 25 to 35% too narrow, by our tests."], "structure": {"cell": {"a": 6.413, "b": 11.092, "c": 6.277, "beta": 109.52}, "sites": [["In", "4g", 0, 0.1664, 0], ["Cl", "4i", 0.2269, 0, 0.2457], ["Cl", "8j", 0.2458, 0.1751, 0.758]], "relaxed_in": "r²SCAN+rVV10", "starting_structure": "a calculated one from the Materials Cloud three-dimensional crystals database, as copied in the data set Massive Atomic Diversity"}, "values": {"refractive_index_at_long_wavelengths": 1.82, "electronic_permittivity": 3.33, "refractive_index_at_589_nm": 1.86, "refractive_index_at_589_nm_by_polarisation": {"nearly perpendicular to the ab plane": 1.84, "at 3° from a": 1.87, "along b": 1.87}, "birefringence_at_long_wavelengths": 0.022, "birefringence_at_589_nm": 0.024, "abbe_number": 35, "onset_of_direct_absorption_at_1_per_μm_eV": 5.05, "onset_above_band_gap_eV": 0.13, "onset_of_direct_absorption_at_10_per_μm_eV": 5.48, "direct_absorption_at_589_nm_per_μm": 0, "efficiency_of_an_ideal_solar_cell_0.5_μm_thick_by_direct_absorption_percent": 0.0}, "ground_state": {"method": "r²SCAN+rVV10", "program": "dft", "energy_above_hull_meV_per_atom": 0, "magnetic_order": "none"}, "notes_on_the_results": {"notes": ["Every transition is moved up by 0.81 eV, which makes the least direct gap 4.97 eV, as in HSE06. The band gap in HSE06 is 4.92 eV, and without phonons nothing is absorbed between the two.", "The transition across r²SCAN+rVV10's least direct gap, at Γ, is allowed: its Kane energy 2|p|²/m is 1.37 eV, as a mean over polarisations.", "Some polarisation reaches 1 per μm at 4.98 eV, and at 5.18 eV all of them do, a spread of 0.20 eV. The first polarisation lies nearly perpendicular to the ab plane and the last along b, 90° apart.", "Up to 12 eV, the mean ε₂, smoothed, has peaks of 2.1 at 6.2 eV, 3.0 at 7.2 eV, 5.9 at 8.5 eV and 4.9 at 9.5 eV."]}, "run_times": {"this_property": ["HSE06 single point with band energies (8 atoms, 3×3×3 k-mesh, bands at 7 k-points): 15 s on 16 vCPUs (AMD EPYC).", "r²SCAN+rVV10 single point with independent-particle optics, 2 runs (8 atoms, 100 k-points): 20 s (1 k-point for the optics, 20 empty bands) and 2.6 min (39 empty bands) on 4 vCPUs (AMD EPYC).", "Together these used 16 vCPU-minutes."]}}